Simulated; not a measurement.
{"formula": "Sr3Ga2Al3", "space_group": "P6_3/mmc", "property": "Bader charges", "method": {"name": "r²SCAN, with Bader's analysis of the density", "program": "our DFT code", "known_error": "In our tests on over 100 crystals, our DFT code's and VASP's mean charges of an element differed by 0.01 e in the median, and by about 0.3 e at most, in perchlorates, where our DFT code's match a calculation with all the electrons."}, "notes": ["Sites are numbered by element in the order of the structure's list, and are given only where an element's atoms differ by 0.05 e or more.", "A Bader charge is not an oxidation state: in a salt it's usually smaller, and in an alloy it also counts how the atoms share the space.", "Our own script averages the atoms' charges, and gives any maximum of the density on a bond between two like atoms of a non-metal or metalloid to those atoms.", "Electrons between the atoms, as in an electride, count as an atom's unless the density has a maximum there."], "structure": {"cell": {"a": 5.719, "c": 14.356}, "sites": [["Sr", "2a", 0, 0, 0], ["Sr", "4f", "1/3", "2/3", 0.1219], ["Ga", "4f", "1/3", "2/3", 0.6045], ["Al", "6h", 0.8371, 0.6742, 0.25]], "relaxed_in": "r²SCAN", "starting_structure": "a calculated one, made by putting other elements into a structure from the Materials Project or the Crystallography Open Database and relaxing it with the learned potential PET-OMat"}, "values": {"mean_charges_e": {"Sr": 1.26, "Ga": -1.79, "Al": -0.07}, "charges_of_unlike_sites_e": {"Sr1": 1.31, "Sr2": 1.24}, "mean_basin_volumes_Å3": {"Sr": 21.2, "Ga": 36.5, "Al": 22.2}}, "ground_state": {"method": "r²SCAN", "program": "our DFT code", "energy_above_hull_meV_per_atom": 0, "magnetic_order": "none"}, "run_times": {"this_property": ["Our DFT code, r²SCAN single point with Bader charges (16 atoms, 324 k-points): 13 s on 16 vCPUs (AMD EPYC)."]}}